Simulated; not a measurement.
{"formula": "In2WO6", "space_group": "P4_2/mnm", "property": "electric field gradients and quadrupole couplings", "method": {"name": "r²SCAN", "program": "dft", "known_error": "In our tests on 74 crystals, 83 quadrupole couplings of various elements lay typically 10% from the measured ones, and within 25% four times in five, though small ones can be far off."}, "notes": ["The gradients are for atoms at rest. Vzz is the tensor's principal value of largest size. A coupling is the size of eQVzz/h, for the isotope's tabulated quadrupole moment Q (Stone, IAEA, INDC(NDS)-0833, 2021). A site's number counts its element's sites in the structure's order.", "Spin–orbit coupling is left out, which can move the gradients at and beside In and W. In our tests it moved some heavy elements' by next to nothing, and Bi's in Bi₂Se₃ by over half.", "We haven't compared a gradient at W with measurement, so the known error doesn't cover it.", "The remaining notes are on the crystal's structure and ground state.", "The gap in r²SCAN is typically 20 to 30% too narrow, by our tests."], "structure": {"cell": {"a": 4.817, "c": 9.561}, "sites": [["In", "4e", 0, 0, 0.3355], ["W", "2a", 0, 0, 0], ["O", "4f", 0.2829, 0.2829, 0], ["O", "8j", 0.3117, 0.3117, 0.3504]], "relaxed_in": "r²SCAN", "starting_structure": "a calculated one from the Alexandria database"}, "values": {"sites": {"In": {"Vzz_1e21_V_per_m2": 4.0, "asymmetry": 0.72, "Vzz_axis": "at right angles to c", "isotope": "115In", "quadrupole_coupling_size_MHz": 74.7, "highest_NQR_line_MHz": 11.9}, "W": {"Vzz_1e21_V_per_m2": 11.1, "asymmetry": 0.37}, "O1": {"Vzz_1e21_V_per_m2": -5.62, "asymmetry": 0.44, "isotope": "17O", "quadrupole_coupling_size_MHz": 3.48, "highest_NQR_line_MHz": 1.01}, "O2": {"Vzz_1e21_V_per_m2": -5.13, "asymmetry": 0.37, "isotope": "17O", "quadrupole_coupling_size_MHz": 3.18, "highest_NQR_line_MHz": 0.929}}}, "ground_state": {"method": "r²SCAN", "program": "dft", "energy_above_hull_meV_per_atom": 23, "magnetic_order": "none"}, "notes_on_the_results": {"notes": ["By Löwdin's projections, In's p orbital along the axis of Vzz holds 0.36 electrons, and the two across it 0.39 each on average. These counts move charge from anions to cations, so they compare only between sites with like neighbours, and to about 0.03 electron. In our tests an imbalance of under 0.2 electron followed the gradient poorly.", "The remaining notes are on the crystal's structure and ground state.", "The crystal lies 23 meV per atom above another structure of this formula, one built by analogy with a form of Fe₂WO₆, in space group Pbcn."]}, "run_times": {"this_property": ["r²SCAN single point with electric field gradients (18 atoms, 192 k-points): 10 s on 4 vCPUs (AMD EPYC).", "r²SCAN single point (18 atoms, 192 k-points): 16 s on 4 vCPUs (AMD EPYC).", "Together these used 1.7 vCPU-minutes."]}}